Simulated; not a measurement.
{"material": "amorphous Sn₇₃Ge₂₁Zr₆ oxide", "family": "amorphous oxide semiconductors", "design": {"base": "Sn", "second": "Zr", "second_percent": 6, "third": "Ge", "third_percent": 21, "fourth": null, "fourth_percent": 0}, "nominal_atomic_percent": {"Ge": 7.0, "O": 66.67, "Sn": 24.33, "Zr": 2.0}, "method": "One cell of this glass, which learned potentials quenched from the melt and DFT then relaxed. One cell's values scatter about the glass's. Springs kept the hot anions from pairing. So fast a quench leaves more disorder than a real glass has, and the composition may really crystallise or unmix. VASP then calculated the cells in r²SCAN+rVV10 at one k-point, without spin. A cell counts as relaxed if no force is over 0.15 eV/Å. A learned potential proposes how the ions follow a strain or a field, and directions in which it slides are pinned. That can leave one cell's modulus a fifth too high. The moduli are Voigt's averages, an upper bound. Neighbours are counted within 1.32 times the cation's usual distance to its three nearest anions, and their means are over the cations. The mean bond length averages each kind of bond's median. The formation energy is from the elements' crystals and molecules, whose runs had their own cutoff and k-meshes, with no correction. The electrons' responses are plain r²SCAN's. The spectrum is of independent electrons on a finer mesh, with the empty bands raised by HSE06's shift. Tauc's line is fitted where α is 30,000 to 200,000 per cm, and no gap is given where it ends well below the cells' lowest transitions. The index is at 633 nm, from ε∞ in a finite field, with that spectrum's dispersion.", "check_against_measurements": {"summary": "Against measurements on dense films and bulk glasses of oxides and oxynitrides, this method's mean error, and its root-mean-square error in a change, were: density 1% low and 5% (45 cases); Young's modulus 18% low and 21% (29 cases); index 1% high and 3% (34 cases); dielectric constant κ 3% low and 37% (76 cases); Tauc gap 13% low and 23% (31 cases, and 1 with no value). Over amorphous materials of all sorts, they were 1% high and 2% for 50 bond lengths, and 1% high and 13% for 53 coordination numbers. No formation energy or thermal conductivity was compared.", "properties": {"density": {"bar": "met", "least_change_taken_as_resolved": "12%"}, "Young's modulus": {"bar": "missed, with an error in a change of 21% (23% among films), against a bar of 11% and 64% for predicting no change", "least_change_taken_as_resolved": "26%"}, "refractive index": {"bar": "missed, with an error in a change of 4.1% among films, against a bar of 3.5% and 19% for predicting no change", "least_change_taken_as_resolved": "7%"}, "dielectric constant κ": {"bar": "missed, with an error in a change of 37% (45% among films), against a bar of 15% and 90% for predicting no change", "least_change_taken_as_resolved": "57%"}, "mean bond length": {"bar": "missed, with an error in a change of 2.7% among films, against a bar of 2% and 22% for predicting no change", "least_change_taken_as_resolved": "4%"}, "mean coordination number": {"bar": "missed, with an error in a change of 13% (15% among films), against a bar of 10% and 69% for predicting no change", "least_change_taken_as_resolved": "17%"}}}, "atoms_in_the_cell": {"Ge": 7, "O": 66, "Sn": 24, "Zr": 2}, "density_g_per_cm3": 6.073, "youngs_modulus_gpa": 114.798, "mean_coordination": 5.727, "mean_bond_length_angstrom": 2.036, "formation_energy_ev_per_atom": -1.824, "bulk_modulus_gpa": 104.367, "shear_modulus_gpa": 43.594, "failures": [], "structure_from_the_learned_potential": {"cubic_cell_side_angstrom": 10.797, "positions_angstrom": {"Ge": [[2.602, 0.419, 9.187], [0.4, 4.998, 8.128], [3.565, 5.242, 8.08], [9.812, 7.195, 10.348], [0.95, 10.735, 5.638], [2.891, 10.608, 2.992], [5.805, 7.939, 0.743]], "O": [[7.205, 1.889, 9.925], [4.288, 2.341, 5.58], [7.458, 0.422, 6.441], [10.073, 1.967, 3.701], [7.539, 6.016, 7.514], [10.04, 10.434, 1.629], [3.541, 3.366, 8.456], [1.892, 1.232, 2.408], [8.491, 3.34, 1.306], [0.921, 3.432, 7.348], [3.771, 6.945, 7.707], [1.282, 1.845, 5.433], [8.854, 8.581, 6.874], [1.244, 9.733, 7.063], [7.984, 9.457, 3.849], [2.449, 10.539, 4.702], [6.264, 7.568, 5.081], [5.917, 6.147, 0.574], [7.914, 5.492, 2.719], [6.246, 2.559, 7.533], [4.196, 9.323, 3.208], [5.258, 4.999, 8.753], [10.719, 4.14, 9.727], [0.384, 4.114, 2.04], [7.574, 4.602, 10.096], [2.584, 3.331, 0.461], [10.238, 6.601, 8.738], [9.088, 10.303, 9.283], [4.492, 9.348, 6.256], [0.708, 6.321, 6.692], [6.221, 8.055, 2.459], [9.063, 2.411, 8.097], [5.717, 7.986, 9.635], [0.151, 8.542, 10.67], [9.241, 7.622, 2.355], [4.132, 1.041, 10.022], [4.143, 8.748, 0.598], [3.695, 6.021, 4.058], [5.953, 10.767, 8.298], [0.468, 4.331, 4.658], [2.975, 3.49, 3.4], [1.894, 10.396, 10.789], [8.32, 3.199, 5.409], [5.454, 3.706, 2.803], [1.794, 9.202, 2.315], [7.301, 1.036, 2.302], [9.109, 6.457, 4.778], [5.322, 3.309, 0.416], [3.319, 0.838, 7.472], [0.716, 6.85, 3.414], [5.904, 4.972, 5.612], [10.409, 6.014, 0.708], [2.396, 6.487, 0.689], [9.629, 4.681, 7.136], [8.126, 7.453, 10.345], [10.055, 1.732, 0.23], [2.514, 7.843, 5.33], [5.758, 0.28, 4.531], [10.628, 9.66, 4.611], [3.056, 4.692, 6.279], [1.003, 1.021, 8.939], [3.275, 9.485, 8.971], [1.975, 5.402, 9.003], [6.38, 9.746, 0.617], [4.334, 0.722, 2.188], [10.116, 0.621, 6.249]], "Sn": [[9.998, 5.643, 2.794], [1.099, 2.768, 3.43], [2.673, 2.632, 6.769], [10.674, 8.885, 2.8], [5.11, 9.957, 9.88], [7.639, 7.349, 3.702], [8.966, 3.146, 10.048], [1.76, 5.981, 4.967], [6.778, 4.425, 1.388], [10.688, 10.722, 10.356], [4.532, 4.174, 4.55], [5.34, 2.803, 9.316], [9.13, 1.489, 2.028], [7.881, 0.762, 8.377], [2.2, 8.405, 0.457], [4.417, 7.94, 4.621], [5.225, 0.51, 6.37], [8.772, 10.021, 5.575], [6.746, 6.296, 9.343], [3.901, 2.635, 1.741], [7.245, 4.142, 6.717], [9.4, 6.727, 6.757], [2.867, 8.614, 7.168], [1.343, 4.835, 0.298]], "Zr": [[10.096, 2.776, 6.121], [6.175, 10.34, 2.815]]}}, "structure_relaxed_by_dft": {"cubic_cell_side_angstrom": 10.791, "positions_angstrom": {"Ge": [[2.612, 0.429, 9.189], [0.394, 5.001, 8.134], [3.556, 5.244, 8.078], [9.8, 7.192, 10.363], [0.947, 10.721, 5.641], [2.878, 10.598, 2.991], [5.813, 7.934, 0.747]], "O": [[7.209, 1.874, 9.908], [4.29, 2.355, 5.584], [7.454, 0.413, 6.442], [10.057, 1.948, 3.698], [7.519, 6.054, 7.495], [10.029, 10.426, 1.634], [3.545, 3.359, 8.447], [1.863, 1.214, 2.412], [8.491, 3.351, 1.3], [0.921, 3.447, 7.34], [3.759, 6.953, 7.729], [1.269, 1.852, 5.44], [8.877, 8.589, 6.855], [1.25, 9.718, 7.069], [7.97, 9.458, 3.832], [2.453, 10.542, 4.711], [6.274, 7.582, 5.095], [5.916, 6.136, 0.577], [7.902, 5.482, 2.723], [6.264, 2.603, 7.52], [4.194, 9.324, 3.213], [5.248, 5.007, 8.746], [10.713, 4.134, 9.723], [0.393, 4.102, 2.043], [7.566, 4.594, 10.058], [2.582, 3.326, 0.449], [10.226, 6.598, 8.745], [9.102, 10.27, 9.296], [4.509, 9.346, 6.251], [0.693, 6.31, 6.684], [6.196, 8.037, 2.475], [9.104, 2.357, 8.105], [5.71, 7.988, 9.623], [0.159, 8.535, 10.676], [9.229, 7.609, 2.357], [4.15, 1.051, 10.02], [4.151, 8.752, 0.612], [3.69, 6.012, 4.034], [5.954, 10.771, 8.298], [0.451, 4.337, 4.644], [2.968, 3.468, 3.393], [1.908, 10.397, 0.001], [8.316, 3.192, 5.404], [5.449, 3.704, 2.797], [1.798, 9.178, 2.314], [7.268, 1.072, 2.274], [9.089, 6.44, 4.794], [5.324, 3.312, 0.405], [3.325, 0.84, 7.465], [0.704, 6.846, 3.42], [5.92, 4.99, 5.547], [10.391, 5.999, 0.724], [2.388, 6.483, 0.704], [9.594, 4.667, 7.157], [8.109, 7.447, 10.341], [10.042, 1.727, 0.225], [2.525, 7.831, 5.336], [5.761, 0.314, 4.528], [10.622, 9.65, 4.597], [3.053, 4.704, 6.273], [1.007, 1.025, 8.935], [3.287, 9.488, 8.968], [1.971, 5.4, 9.01], [6.406, 9.735, 0.617], [4.319, 0.724, 2.172], [10.106, 0.606, 6.252]], "Sn": [[9.988, 5.615, 2.822], [1.088, 2.754, 3.434], [2.671, 2.631, 6.767], [10.667, 8.869, 2.786], [5.122, 9.956, 9.886], [7.634, 7.341, 3.698], [8.963, 3.142, 10.027], [1.757, 5.982, 4.961], [6.775, 4.419, 1.386], [10.697, 10.721, 10.366], [4.519, 4.166, 4.539], [5.353, 2.804, 9.301], [9.111, 1.491, 2.022], [7.9, 0.728, 8.379], [2.212, 8.401, 0.455], [4.426, 7.926, 4.603], [5.221, 0.51, 6.368], [8.762, 10.023, 5.552], [6.733, 6.298, 9.33], [3.902, 2.634, 1.723], [7.242, 4.178, 6.688], [9.396, 6.725, 6.767], [2.887, 8.623, 7.162], [1.335, 4.829, 0.3]], "Zr": [[10.084, 2.76, 6.148], [6.166, 10.35, 2.812]]}}, "run_times": ["melt and quench on the learned potential PET-MAD-S 1.6 (with VASP's single points, to correct its pressure), 6 runs (99 to 102 atoms): 2,546 to 5,597 s each on 16 vCPUs (AMD EPYC, Intel Xeon).", "r²SCAN+rVV10 relaxation in VASP, 6 runs (99 to 102 atoms): 556 to 3,425 s each on 16 vCPUs (AMD EPYC).", "r²SCAN response to a field in VASP, 4 runs (99 to 102 atoms): 2,798 to 5,727 s each on 16 vCPUs (AMD EPYC).", "r²SCAN+rVV10 force constants in VASP, 4 runs (99 to 102 atoms): 1,320 to 3,044 s each on 16 vCPUs (AMD EPYC).", "r²SCAN+rVV10 elastic constants in VASP, 6 runs (99 to 102 atoms): 2,009 to 3,762 s each on 16 vCPUs (AMD EPYC).", "HSE06 levels in VASP, 4 runs (99 to 102 atoms): 357 to 521 s each on 16 vCPUs (AMD EPYC).", "r²SCAN optical spectrum in VASP, 4 runs (99 to 102 atoms): 1,288 to 2,244 s each on 16 vCPUs (AMD EPYC)."]}